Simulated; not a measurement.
{"formula": "BaAu2P4", "space_group": "Fddd", "property": "barrier to an ion's migration", "of": {"ion": "Ba", "charge": 2, "mechanism": "vacancy", "path": "the easiest"}, "method": {"name": "r²SCAN in a supercell, on paths from nudged elastic bands in the learned potential PET-MAD", "program": "The DFT code, with UPET 0.3.1 and ASE 3.30 for the paths", "known_error": "For doubly charged ions in crystals without moments we have compared only four barriers with measurements, which plain r²SCAN missed by 0.1 to 0.3 eV, three of them too low; the highest of those barriers is about 2.7 eV."}, "notes": ["The barrier is the least energy, above the lowest form of one isolated vacancy, at which the hops that were found join into an endless path. The energy to make the vacancy, its binding to other defects, and zero-point motion are left out.", "The supercell has 112 atoms and repeats every 11.1 Å, with the crystal's lattice held. The vacancy is made by removing Ba²⁺, against a uniform background charge, so no polaron goes with it.", "The potential's own figures and the size corrections come from structures that the learned potential PET-MAD relaxed and DFT didn't. The potential was trained on r²SCAN, and has no notion of charge.", "Each energy has its own size correction, for the strain between the defect and its periodic copies, which the potential finds in a cell of 224 atoms. By a sum over point charges, the charge's interaction with its copies makes the barrier too high by about 2.4 eV divided by the static permittivity, which wasn't calculated.", "The search follows a limited number of forms and hops, and can miss a lower path.", "Fixed settings of the search for hops, unless a run says otherwise: BFGS relaxes the defect's forms to 0.015 eV/Å or for 150 steps, whichever comes first. Each hop is first relaxed halfway along, in up to 5 of the roomiest ways past the atoms in between. Only hops that may bear on a barrier, and a few more, get a band, by one of those ways. Another way gets one only if its middle lies below that band's top, so a lower way can be missed. A band starts with 5 to 9 images between its ends, and has springs of 1 eV/Å² and the improved tangent. FIRE moves it to 0.3 eV/Å or for 25 steps, and then, with its top image climbing and looser limits for the others, to 0.04 eV/Å or for 80 steps. A band that passes a resting place is split there. A top image that hasn't settled is then moved on its own, by BFGS. A hop is given up if its ends relax to other places, if over 0.12 eV/Å is left on its top image, or if an atom jumps over 2.2 Å between images. In a larger cell BFGS relaxes each form and saddle to 0.01 eV/Å or for 110 steps, with a saddle kept from moving along its unstable mode, or along its band if none is found. It counts as lost there if its fastest atom's distance to one of its 4 nearest neighbours changes by over 0.3 Å. Any band still running 120 minutes into the search is stopped, and so is any relaxation at 180 minutes.", "Fixed settings of the denser bands in PET-MAD: up to 12 hops that still have no saddle, and may decide the easiest path or the barrier that was asked for, get such bands from two starts, and keep the lower. Those have 7 to 35 images between their ends, whatever number the run has set, and springs of 5 eV/Å². FIRE moves them whole for up to 250 steps, and only then do their top images climb, by BFGS. They are given up 220 minutes into the search, and in this potential the search's other two limits on time are 180 minutes longer than usual.", "Fixed settings of DFT's correction of a hop: it takes up to 10 quasi-Newton steps, which start from the potential's force constants and move no atom over 0.2 Å. They end once the next is predicted to change the energy by under 0.02 eV, or 0.06 after the last that is allowed, and that change is added. A saddle whose first forces reach 0.15 eV/Å (rms) is also tested by a step off it, if any step is left.", "The values leave out spin–orbit coupling."], "caution": "The crystal's structure or ground state is in some doubt; see the notes after the results.", "structure": {"origin_choice": 2, "cell": {"a": 6.456, "b": 9.061, "c": 22.313}, "sites": [["Ba", "8a", 0.125, 0.125, 0.125], ["Au", "16g", 0.125, 0.125, 0.2892], ["P", "32h", 0.0638, 0.0116, 0.546]], "relaxed_in": "r²SCAN", "starting_structure": "a measured one from the Crystallography Open Database"}, "values": {"barrier_eV": 2.73, "path_crosses_the_crystal": "in the ab plane", "hops_calculated_in_DFT": [{"between": "two Ba sites", "length_Å": 5.56, "direction": "along ⟨110⟩", "saddle_above_the_lowest_form_eV": 2.73}, {"between": "two Ba sites", "length_Å": 6.23, "direction": "along ⟨111⟩", "saddle_above_the_lowest_form_eV": 3.05}], "neighbours_of_the_moving_ion": {"at_the_limiting_saddle": "1 Au at 2.85 Å and 4 P at 2.94 to 3.30 Å", "nearest_other_atom_there": "Au at 3.89 Å", "nearest_Au_there_had_they_not_moved": "2.09 Å", "nearest_Au_when_it_is_on_its_lattice_site": "6 at 3.38 to 3.66 Å"}, "size_correction_in_the_barrier_eV": -0.22, "by_the_learned_potential_alone": {"barrier_eV": 2.39, "energies_along_the_limiting_hop_without_size_correction_eV": [0.0, 0.19, 0.68, 1.4, 2.23, 2.61, 2.24, 1.38, 0.67, 0.2, 0.0], "limiting_hop_bows_by_Å": 0.2}}, "ground_state": {"method": "r²SCAN", "program": "dft", "energy_above_hull_meV_per_atom": 0, "magnetic_order": "none"}, "notes_on_the_results": {"notes": ["On the potential's vacancy and saddle, r²SCAN found forces of 0.10 eV/Å (rms). Relaxing them in r²SCAN moved atoms by up to 0.10 Å. That took 2 steps for the vacancy and 1 step for the saddle.", "Of 4 candidate hops, the potential has a finished band for 3. With no correction for the cell's size, it has the limiting hop's top at 2.61 eV. The lowest hop that this calculation left to the potential is one of 6.46 Å along a, with its top at 3.37 eV. Those with no finished band include one of 7.73 Å, whose roughly relaxed middle lies at 3.33 eV (though its saddle is probably over 3.43).", "Joining hops into one network in all three directions takes 3.05 eV, by a calculation that rests partly on structures which only the potential relaxed.", "In the supercell the potential has 2.61 eV for the saddle that limits its own easiest path, and on the same structures, with no atom moved, a second potential, PET-OMat, has 2.72 eV.", "The remaining notes are on the crystal's structure and ground state.", "In r²SCAN, a gap as narrow as this crystal's is often half the real one, or less."]}, "run_times": {"this_property": ["The learned potential PET-MAD, relaxations and nudged elastic bands for a vacancy's hops, then single points of the smaller cell in PET-OMat (111 atoms, at least 3 paths, minima and saddles relaxed again with 223 atoms): 10 min on 16 vCPUs (AMD EPYC).", "The learned potential PET-MAD, finite-difference Hessian to precondition DFT's steps, 3 runs (111 atoms): 82 s to 2.6 min each on 4 vCPUs, summing to 6.3 min.", "r²SCAN single point, 8 runs (111 atoms, 3 k-points, charged cell): 18 to 34 s each on 16 vCPUs, summing to 3.7 min.", "Together these used 4.1 vCPU-hours."]}}